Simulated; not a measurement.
{"formula": "BaGaN", "space_group": "Cm", "property": "electric field gradients and quadrupole couplings", "method": {"name": "r²SCAN", "program": "dft", "known_error": "In our tests on 74 crystals, none a known magnet or with a U, 83 quadrupole couplings lay typically 10% from the measured ones, but small ones can be far off, and in four salts with nearly degenerate d orbitals Fe's Mössbauer splittings were mostly 1.6 to 3 times too large."}, "notes": ["The gradients are for atoms at rest. Vzz is the tensor's principal value of largest size. A coupling is the size of eQVzz/h, for the isotope's tabulated quadrupole moment Q (Stone, IAEA, INDC(NDS)-0833, 2021). A site's number counts its element's sites in the structure's order.", "The gradients are those of the magnetic state, whose order, uneven filling of the orbitals or slight distortion can give a site a gradient or an asymmetry that the structure's symmetry forbids. Where it makes a site's atoms differ, the largest is given. An NQR line leaves out the hyperfine field of that order, which would split it."], "caution": "Some of these results are doubtful; see the notes after them.", "structure": {"cell": {"a": 7.561, "b": 4.308, "c": 8.878, "beta": 95.16}, "sites": [["Ba", "2a", 0, 0, 0], ["Ba", "2a", 0.0625, 0, 0.583], ["Ga", "2a", 0.363, 0, 0.2964], ["Ga", "2a", 0.6963, 0, 0.2969], ["N", "2a", 0.2986, 0, 0.8493], ["N", "2a", 0.4195, 0, 0.7629]], "relaxed_in": "r²SCAN", "starting_structure": "a calculated one from the Alexandria database"}, "values": {"sites": {"Ba1": {"Vzz_1e21_V_per_m2": -6.26, "asymmetry": 0.21, "isotope": "137Ba", "quadrupole_coupling_size_MHz": 35.7, "highest_NQR_line_MHz": 18.0}, "Ba2": {"Vzz_1e21_V_per_m2": -7.83, "asymmetry": 0.12, "isotope": "137Ba", "quadrupole_coupling_size_MHz": 44.7, "highest_NQR_line_MHz": 22.4}, "Ga1": {"Vzz_1e21_V_per_m2": 5.92, "asymmetry": 0.08, "Vzz_axis": "at 90° to its shortest bond (to Ga)", "isotope": "69Ga", "quadrupole_coupling_size_MHz": 24.5, "highest_NQR_line_MHz": 12.2}, "Ga2": {"Vzz_1e21_V_per_m2": 2.88, "asymmetry": 0.08, "Vzz_axis": "at 89° to its shortest bond (to Ga)", "isotope": "69Ga", "quadrupole_coupling_size_MHz": 11.9, "highest_NQR_line_MHz": 5.96}, "N1": {"Vzz_1e21_V_per_m2": -0.75, "asymmetry": 0.58, "isotope": "14N", "quadrupole_coupling_size_MHz": 0.371, "highest_NQR_line_MHz": 0.332}, "N2": {"Vzz_1e21_V_per_m2": 1.09, "asymmetry": 0.2, "isotope": "14N", "quadrupole_coupling_size_MHz": 0.538, "highest_NQR_line_MHz": 0.43}}}, "ground_state": {"method": "r²SCAN", "program": "dft", "energy_above_hull_meV_per_atom": 120, "magnetic_order": "antiferromagnetic"}, "notes_on_the_results": {"notes": ["At Ga1, a coarser mesh of k-points changes the gradient by 6%.", "At Ga2, a coarser mesh of k-points changes the gradient by 11%.", "By Löwdin's projections, Ga1's p orbital along the axis of Vzz holds 0.72 electrons, and the two across it 0.75 each on average; Ga2's p orbital along the axis of Vzz holds 0.81 electrons, and the two across it 0.75 each on average. These counts move charge from anions to cations, so they compare only between sites with like neighbours, and to about 0.03 electron. In our tests an imbalance of under 0.2 electron followed the gradient poorly.", "At Ba1, Ba2, N1 and N2, a coarser mesh of k-points may change the gradient by up to a quarter, or by 0.04 × 10²¹ V/m² where it is small.", "The remaining notes are on the crystal's structure and ground state.", "Another structure of this formula, one from Alexandria in space group C2/m, lies 66 meV per atom below the crystal.", "Only some starts reach its moments, and DFT often gives such a metal moments that the real one lacks, so this one's may not be real."]}, "run_times": {"this_property": ["r²SCAN single point with electric field gradients, 2 runs (12 atoms, spin-polarised): 2.0 min (320 k-points) and 5.9 min (648 k-points) on 16 vCPUs (Intel Xeon).", "r²SCAN single point (12 atoms, 384 k-points, spin-polarised): 3.7 min on 16 vCPUs (Intel Xeon).", "Together these used 3.1 vCPU-hours."]}}